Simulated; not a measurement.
{"formula": "TiTaFe2", "space_group": "Fm-3m", "property": "optical response and colour of a metal", "method": {"name": "r²SCAN", "program": "dft", "known_error": "In our tests on 21 metals, its reflectance near 633 nm missed the measured one by 4 percentage points in the median, but by 19 to 28 in copper, TiN and AuAl₂, and in an earlier test by 38 in VN."}, "notes": ["The spectrum is that of independent particles, without local fields or spin–orbit coupling. The free electrons' damping isn't calculated, but taken as 0.1 eV. The transitions between bands are smeared by 0.1 eV, and their lifetimes, which would smooth peaks and dips, are left out.", "A reflectance is a flat surface's at normal incidence, and the colour is that of its mirror reflection in daylight. They and ε are means over polarisations. The film is free-standing and has that mean ε, and the sunlight is AM1.5G. The sphere is far smaller than the wavelength, and a value for a range is a mean over photon energy. The dip is the lowest clear local minimum from 390 to 750 nm, and its place is only rough.", "These are the figures of the magnetic order that is given, and can change much with that order. The plasma energy and colour can be far off if the moments are false.", "The lowest plasmon is taken as the first energy at which ε₁ rises through zero with an ε₂ under 2, or under 5 if that zero is sharp. The strongest peak of energy loss can lie far higher. Over 8 eV ε₁ often grazes zero, so the plasmon can be many eV wide, and another zero could have counted. Its energy hasn't been tested against measurement.", "The remaining notes are on the crystal's structure and ground state.", "r²SCAN puts the magnetic metals Cr, Fe and Co too low in energy beside many of their compounds, so one that has been made can seem unstable, most of all where that element is among its competing phases.", "r²SCAN can give a metal moments that are too large, or that the real one lacks, and can choose the wrong order."], "values": {"unscreened_plasma_energy_of_free_electrons_eV": 4.87, "lowest_plasmon_eV": 10.49, "interband_onset_eV": null, "reflectance_percent": {"450 nm": 53, "550 nm": 52, "633 nm": 56, "650 nm": 56}, "permittivity_at_633_nm": {"ε1": 5.2, "ε2": 27}, "dip_in_reflectance": {"wavelength_nm": 520, "reflectance_percent": 52}, "interband_ε2": {"0.5 eV": 16, "0.75 eV": 17, "1 eV": 21, "1.25 eV": 24, "1.5 eV": 26, "2 eV": 26, "3 eV": 21, "5 eV": 14}, "colour_CIELAB": {"L*": 78, "a*": 2, "b*": 0, "C*": 2}, "sunlight_absorbed_by_an_opaque_piece_percent": 44, "daylight_through_a_10_nm_film_percent": 19, "absorption_of_a_small_sphere_in_water_um2_per_um3": {"400 to 700 nm": 10, "700 to 1350 nm": 4.4}, "mean_interband_ε2_from_800_to_2500_nm": 21}, "structure": {"cell": {"a": 6.036}, "sites": [["Ti", "4a", 0, 0, 0], ["Ta", "4b", 0.5, 0.5, 0.5], ["Fe", "8c", 0.25, 0.25, 0.25]], "relaxed_in": "r²SCAN", "starting_structure": "a calculated one from the Materials Project"}, "ground_state": {"method": "r²SCAN", "program": "dft", "energy_above_hull_meV_per_atom": 29, "magnetic_order": "ferrimagnetic"}, "notes_on_the_results": {"notes": ["The mean ε₁ first rises through zero at 0.89 eV, but with an ε₂ of 23 that is too damped to count as a plasmon. The lowest zero that is sharp, or has little loss, is the plasmon at 10.49 eV.", "Up to 8 eV, the mean ε₂ of the transitions between bands has a local peak of 29 at 1.8 eV. It is already over 1 at 0.3 eV, the lowest energy that is looked at, so no onset is given. A clear window, in which it stays under 1 just above the plasmon, is looked for only where the plasmon lies under 5 eV.", "The absorption of a small sphere of it in water has no strong, clear peak between 0.5 and 5 eV, but rises to 38 μm² per μm³ by 5 eV. The sphere's plasmon needs ε₁ near −3.5 and a small ε₂."]}, "run_times": {"this_property": ["r²SCAN single point with independent-particle optics (4 atoms, 16×16×16 k-mesh, 68 bands, k·p interpolation between the k-points, spin-polarised): 85 s on 4 vCPUs (AMD EPYC)."]}}